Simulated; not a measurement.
{"formula": "C7H5N3O6", "space_group": "P-1", "property": "relaxed structure and formation energy", "method": {"name": "r²SCAN+rVV10", "program": "dft", "known_error": "On molecular and organic crystals with hydrogen in our tests, none with a Hubbard U, it put 14 formation energies 0.1 eV per atom below their measured enthalpies, and made volumes 5% too small, on average. Its competing phases and elements may have used any of our builds. Put on one zero, their energies agreed within 0.13 meV per atom in nine of ten, but about one magnetic run in fifty ended in another state."}, "notes": ["The hull is built from a list of measured and predicted phases of these elements, in the same method. Most of those were relaxed by a learned potential and then loosely by DFT, which in a few left the potential's cell as it was.", "The formation energy leaves out zero-point energy, which matters with so much hydrogen.", "The cohesive energy is relative to free atoms, and not to free molecules.", "An organic compound can lie far above the hull and still keep, since its bonds change only over high barriers.", "The groups are judged by their atoms' distances, and leave out bonds to metals.", "A label such as C1 counts that element's sites, in the structure's order.", "The formation energy is relative to graphite, H₂ molecules, O₂ molecules and N₂ molecules.", "Our list of phases has no other structure of this formula, so none was compared.", "In a crystal of molecules, the gap in r²SCAN+rVV10 was typically 35 to 45% narrower than by G₀W₀ in our tests."], "structure": {"cell": {"a": 7.724, "b": 8.078, "c": 8.551, "alpha": 82.75, "beta": 63.09, "gamma": 62.12}, "sites": [["C", "2i", 0.0408, 0.2582, 0.2056], ["C", "2i", 0.0265, 0.2552, 0.9265], ["C", "2i", 0.0716, 0.7248, 0.8906], ["C", "2i", 0.0536, 0.7406, 0.5989], ["C", "2i", 0.2566, 0.2289, 0.1081], ["C", "2i", 0.2417, 0.2251, 0.8348], ["C", "2i", 0.3562, 0.2143, 0.9257], ["H", "2i", -0.0784, 0.8303, 0.5639], ["H", "2i", 0.1322, 0.5986, 0.5345], ["H", "2i", 0.1763, 0.7899, 0.5465], ["H", "2i", 0.3469, 0.2181, 0.1788], ["H", "2i", 0.5219, 0.1959, 0.8515], ["O", "2i", 0.0368, 0.8897, 0.2419], ["O", "2i", 0.2606, 0.5944, 0.1451], ["O", "2i", 0.2318, 0.2837, 0.5686], ["O", "2i", 0.3435, 0.8009, 0.8402], ["O", "2i", 0.4257, 0.5625, 0.6796], ["O", "2i", 0.4509, 0.8765, 0.4314], ["N", "2i", 0.0994, 0.742, 0.1631], ["N", "2i", 0.2989, 0.6934, 0.7958], ["N", "2i", 0.349, 0.2094, 0.6427]], "relaxed_in": "r²SCAN+rVV10", "before_relaxation": {"source": "a measured one from the Crystallography Open Database", "space_group": "P-1", "cell": {"a": 7.7, "b": 8.329, "c": 8.694, "alpha": 87.89, "beta": 65.1, "gamma": 67.33}, "sites": [["C", "2i", 0.0306, 0.2715, 0.2162], ["C", "2i", 0.0364, 0.2471, 0.9362], ["C", "2i", 0.0674, 0.725, 0.8875], ["C", "2i", 0.0772, 0.7091, 0.5921], ["C", "2i", 0.2398, 0.2422, 0.1318], ["C", "2i", 0.2444, 0.2201, 0.8578], ["C", "2i", 0.3458, 0.2176, 0.9567], ["H", "2i", 0.0084, 0.8145, 0.5548], ["H", "2i", 0.0714, 0.6109, 0.5432], ["H", "2i", 0.221, 0.6895, 0.5554], ["H", "2i", 0.3113, 0.239, 0.1962], ["H", "2i", 0.4864, 0.1991, 0.9043], ["O", "2i", 0.0173, 0.8983, 0.2472], ["O", "2i", 0.2285, 0.6271, 0.1456], ["O", "2i", 0.2567, 0.2705, 0.5919], ["O", "2i", 0.3304, 0.8134, 0.844], ["O", "2i", 0.4144, 0.5613, 0.7097], ["O", "2i", 0.4524, 0.8825, 0.3931], ["N", "2i", 0.0777, 0.7597, 0.1623], ["N", "2i", 0.2887, 0.6973, 0.8067], ["N", "2i", 0.3586, 0.2005, 0.6702]]}}, "values": {"formation_energy_eV_per_atom": -0.096, "energy_above_hull_meV_per_atom": 670, "cohesive_energy_eV_per_atom": 4.72, "band_gap_eV": 2.92, "gap_is_direct": false, "least_direct_gap_eV": 2.97, "density_g_per_cm3": 1.8, "volume_Å3_per_atom": 9.95, "magnetic_order": "none", "covalent_groups_of_non_metals_per_formula_unit": {"C7H5N3O6": 1}, "dimensions_of_bonding": 0, "is_polar": false, "nearest_neighbours_Å": {"C–H": 1.08, "O–N": 1.22, "C–C": 1.38}, "neighbours": {"C1": "3 C (2 at 1.40 and 1 at 1.49 Å)", "C2, C3 and C6": "2 C at 1.39 to 1.40 Å and 1 N at 1.46 to 1.48 Å", "C4": "3 H at 1.09 Å and 1 C at 1.49 Å", "C5 and C7": "1 H at 1.08 Å and 2 C at 1.38 to 1.40 Å (C–C–C 120 to 122°)", "H1, H2, H3, H4 and H5": "1 C at 1.08 to 1.09 Å", "O1, O2, O3, O4, O5 and O6": "1 N at 1.22 Å", "N1, N2 and N3": "2 O at 1.22 Å (125 to 126° apart) and 1 C at 1.46 to 1.48 Å"}, "lowest_mixture_of_other_formulas": [{"formula": "C3H3O3N3", "space_group": "C2/c", "share_of_atoms": 0.476, "formation_energy_eV_per_atom": -0.711, "structure_is_from": "the Materials Project"}, {"formula": "NH4HCO3", "space_group": "Pccn", "share_of_atoms": 0.238, "formation_energy_eV_per_atom": -0.965, "structure_is_from": "the Materials Project"}, {"formula": "CO2", "space_group": "Pa-3", "share_of_atoms": 0.143, "formation_energy_eV_per_atom": -1.384, "structure_is_from": "the Materials Project"}, {"formula": "C", "share_of_atoms": 0.143}], "energy_above_that_mixture_meV_per_atom": 670}, "measured": ["Measured at an unlisted temperature: a = 7.700 Å, b = 8.329 Å, c = 8.694 Å, α = 87.89°, β = 65.10° and γ = 67.33° (Demartin et al., Acta Crystallographica B, 2004; COD 2102625). The relaxed volume is 9.4% smaller. In the measured cell, the relaxed fractional coordinates put the farthest atom 0.79 Å from its measured place.", "Measured: volume 10.99 Å³/atom (293 K, diffraction)."], "notes_on_the_results": {"notes": ["DFT reaches this structure both by itself and after a learned potential has taken the relaxation's first steps. No distortion of lower symmetry was looked for, except any that an order of spins or orbitals brings, so the crystal may be unstable against one.", "Its volume ends 9% smaller than in the measured structure from which it began. The calculation leaves out thermal and zero-point expansion.", "The strongest bonds, judged by their lengths, form separate C₇H₅O₆N₃ groups, and the shortest contact between those is H–O at 2.25 Å. Between atoms other than H it is O–O at 2.88 Å.", "No moments survive from a start with parallel spins.", "The band gap is indirect, from a point near k = (0.39, 0.45, 0.31) to a point near k = (0.17, 0.2, −0.03). The least direct gap lies at a point near k = (0.32, 0.38, −0.01). Here k is in the reciprocal axes of the conventional cell."]}, "run_times": {"relaxation_and_ground_state": ["The learned potential PET-MAD, first guess at the structure, which DFT may not use (42 atoms): 28 s on 4 vCPUs (Intel Xeon).", "r²SCAN+rVV10 single point, 2 runs (42 atoms, 3×3×3 k-mesh, spin-polarised): 11 to 15 s each on 16 vCPUs.", "r²SCAN+rVV10 relaxation, 5 runs (42 atoms): from 11 s (3×3×3 k-mesh, 2 steps) to 58 s (3×3×3 k-mesh, 16 steps) on 16 vCPUs, summing to 2.5 min.", "r²SCAN+rVV10 single point with band energies, 2 runs (42 atoms, 3×3×3 k-mesh): 12 s (bands at 45 k-points) and 13 s (bands at 125 k-points) on 16 vCPUs.", "Together these used 55 vCPU-minutes."]}}